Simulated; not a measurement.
{"formula": "YAg2Ge2", "space_group": "I4/mmm", "property": "optical response and colour of a metal", "method": {"name": "r²SCAN", "program": "dft", "known_error": "In our tests on 21 metals, its reflectance near 633 nm missed the measured one by 4 percentage points in the median, but by 19 to 28 in copper, TiN and AuAl₂, and in an earlier test by 38 in VN."}, "notes": ["The spectrum is that of independent particles, without local fields or spin–orbit coupling. The free electrons' damping isn't calculated, but taken as 0.1 eV. The transitions between bands are smeared by 0.1 eV, and their lifetimes, which would smooth peaks and dips, are left out.", "A reflectance is a flat surface's at normal incidence, and the colour is that of its mirror reflection in daylight. They and ε are means over polarisations. The film is free-standing and has that mean ε, and the sunlight is AM1.5G. The sphere is far smaller than the wavelength, and a value for a range is a mean over photon energy.", "r²SCAN puts the filled d bands of Ag too high, so any transitions from them begin too low, in a true metal by some tenths of an eV.", "The lowest plasmon is taken as the first energy at which ε₁ rises through zero with an ε₂ under 2, or under 5 if that zero is sharp. The strongest peak of energy loss can lie far higher. Over 8 eV ε₁ often grazes zero, so the plasmon can be many eV wide, and another zero could have counted. Its energy hasn't been tested against measurement."], "values": {"unscreened_plasma_energy_of_free_electrons_eV": 4.33, "least_unscreened_plasma_energy_over_polarisations_eV": 3.96, "polarisation_of_plasmon_and_onset": "across c", "lowest_plasmon_eV": 14.45, "interband_onset_eV": null, "reflectance_percent": {"450 nm": 47, "550 nm": 46, "633 nm": 48, "650 nm": 49}, "permittivity_at_633_nm": {"ε1": -0.88, "ε2": 14}, "interband_ε2": {"0.5 eV": 14, "0.75 eV": 44, "1 eV": 43, "1.25 eV": 27, "1.5 eV": 19, "2 eV": 14, "3 eV": 12, "5 eV": 8.8}, "plasmonic_quality_−ε1/ε2_at_633_nm": 0.06, "colour_CIELAB": {"L*": 74, "a*": 0, "b*": 0, "C*": 0}, "sunlight_absorbed_by_an_opaque_piece_percent": 45, "daylight_through_a_10_nm_film_percent": 32, "width_of_hyperbolic_range_eV": 0.0, "absorption_of_a_small_sphere_in_water_um2_per_um3": {"400 to 700 nm": 17, "700 to 1350 nm": 6.8}, "mean_interband_ε2_from_800_to_2500_nm": 32}, "structure": {"cell": {"a": 4.191, "c": 11.169}, "sites": [["Y", "2a", 0, 0, 0], ["Ag", "4d", 0, 0.5, 0.25], ["Ge", "4e", 0, 0, 0.3927]], "relaxed_in": "r²SCAN", "starting_structure": "a calculated one from the Open Quantum Materials Database"}, "ground_state": {"method": "r²SCAN", "program": "dft", "energy_above_hull_meV_per_atom": 40, "magnetic_order": "none"}, "notes_on_the_results": {"notes": ["The free electrons' plasma energy is 4.33 eV (4.5 across c and 4.0 along c). The plasmon is given for light polarised across c, where the crystal conducts best. That polarisation's ε₁ first rises through zero at 1.68 eV, but with an ε₂ of 12 that is too damped to count as a plasmon. The lowest zero that is sharp, or has little loss, is the plasmon at 14.45 eV.", "Up to 8 eV, the mean ε₂ of the transitions between bands has a local peak of 43 at 0.9 eV. For light polarised across c, the ε₂ of the transitions between bands is already over 1 at 0.3 eV, the lowest energy that is looked at, so no onset is given. A clear window, in which it stays under 1 just above the plasmon, is looked for only where the plasmon lies under 5 eV.", "At 633 nm, by axis, ε is 3.1 + 12i across c and −8.8 + 19i along c. Depending on the polarisation, it reflects 41% across c and 63% along c, a contrast of 23 points by the unrounded values.", "The absorption of a small sphere of it in water has no strong, clear peak between 0.5 and 5 eV, but rises to 58 μm² per μm³ by 5 eV. The sphere's plasmon needs ε₁ near −3.5 and a small ε₂.", "From 1.68 eV to 3.65 eV, ε₁ is negative for one polarisation and positive for another, and that is the widest of several such stretches. But to count as hyperbolic it has to be larger in size than ε₂ in both, and no such range is 0.05 eV wide. Within that stretch it comes nearest at 2.13 eV, where ε is 4.9 + 12i across c and −6.7 + 16i along c."]}, "run_times": {"this_property": ["r²SCAN single point with independent-particle optics (5 atoms, 800 k-points, 400-point k-mesh for the optics, 73 bands, k·p interpolation between the k-points): 76 s on 4 vCPUs (Intel Xeon)."]}}